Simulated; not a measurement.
{"formula": "Ba2ZnSi", "space_group": "P2_1/m", "property": "orbital make-up of the electronic states", "method": {"name": "r²SCAN, with Löwdin's projections of the states", "program": "our DFT code", "known_error": "In our tests on 61 crystals, our DFT code and VASP agreed within 0.05 eV on a centre and 1 point on a share nine times in ten, but another choice of orbitals often changes a share by 10 to 60% of itself, and typically moves a centre by 0.1 eV, or by 0.3 for an early metal's d and 0.7 for a metal's p."}, "notes": ["Our DFT code projects the states on free atoms' orbitals, made orthogonal by Löwdin's method, and our own script averages over energy, so counts and shares are approximate.", "A shell's centre is the mean energy of the middle 80% of its filled states, over all its element's atoms, and its marks are the means around their 10% and 90% points. Its count includes its share of the bonds, so a formally empty shell has one too.", "In our tests against measurement (in arXiv:1505.05245 and arXiv:2007.11150), r²SCAN put the d states of Zn and Cd 1.6 to 3.2 eV too high.", "Energies are from the Fermi level, and states are counted down to −17 eV. A shell may have gaps between its marks, so its centre is a mean and needn't be a level. Weight in a distant band can pull a mark far out, and the centre too.", "Densities of states are of both spins, and are converged to about 5%, except beside narrow peaks and in dips. Those at the Fermi level are averaged over about 0.1 eV, so beside a steep edge they take in its tail.", "The rest of the states lies in shells that aren't named, such as most elements' outer s, or in no orbital, as between the atoms. Most metals' empty p shells aren't projected on, so their neighbours' counts and shares take in part of that weight.", "The empty d shell of Ba is projected on for the shares, and not for the counts.", "The d shell of Ba is wide enough to take in part of the neighbours' states, so its weight at the Fermi level can be too high.", "These states are calculated without spin–orbit coupling, which would split Ba 5p."], "values": {"filled_shells": {"Ba 5p": {"electrons_per_atom": 6.0, "centre_eV": -14.2, "lower_mark_eV": -14.5, "upper_mark_eV": -14.0}, "Zn 3d": {"electrons_per_atom": 10.0, "centre_eV": -7.32, "lower_mark_eV": -7.6, "upper_mark_eV": -7.0}, "Si 3p": {"electrons_per_atom": 4.3, "centre_eV": -1.55, "lower_mark_eV": -4.3, "upper_mark_eV": -0.5}}, "states_at_the_fermi_level_per_eV_per_atom": 0.3, "mean_states_per_eV_per_atom_in_ranges_from_the_fermi_level": {"−1.5 to 0 eV": 0.71, "−0.3 to 0 eV": 0.44, "0 to 0.3 eV": 0.8, "0 to 1.5 eV": 0.88}, "shares_at_the_fermi_level_percent": {"Ba 5d": 59, "Si 3p": 19, "the rest": 21}, "states_at_the_fermi_level_per_eV_per_atom_of_its_element": {"Ba 5d": 0.36, "Zn 3d": 0.003, "Si 3p": 0.23}}, "structure": {"cell": {"a": 6.979, "b": 4.45, "c": 9.382, "beta": 110.03}, "sites": [["Ba", "2e", 0.2098, 0.25, 0.4217], ["Ba", "2e", 0.2255, 0.25, 0.935], ["Zn", "2e", 0.5894, 0.25, 0.7691], ["Si", "2e", 0.6221, 0.25, 0.2837]], "relaxed_in": "r²SCAN", "starting_structure": "a calculated one from the Alexandria database"}, "ground_state": {"method": "r²SCAN", "program": "our DFT code", "energy_above_hull_meV_per_atom": 60, "magnetic_order": "none"}, "notes_on_the_results": {"notes": ["Within 1.5 eV of the Fermi level the density of states, per eV and atom and averaged over about 0.1 eV, is highest (1.25) at +1.10 eV. It stays above half of that from +0.08 to +1.43 eV. Within 1.5 eV of the Fermi level it is lowest (0.25) at −0.05 eV."]}, "run_times": {"this_property": ["Our DFT code, r²SCAN single point with density of states, 2 runs (8 atoms, 192 k-points, 1,200-point k-mesh for the density of states): 27 to 30 s each on 16 vCPUs (AMD EPYC).", "Of these, the runs added for the analysis of the shells (methods run: r²SCAN) used 7.2 vCPU-minutes.", "Of these, the runs added for the analysis of the Fermi level (methods run: r²SCAN) used 8.0 vCPU-minutes.", "A calculation may also rest on runs that weren't added for it."]}}